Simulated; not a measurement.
{"formula": "CsLiCdP2O7", "space_group": "Pmc2_1", "property": "surface energy and band edges", "of": {"face": "(2 1 0)", "termination": "half a plane of O, with half a plane of Cs2Li4O4 at 0.27 Å, half a plane of O at 0.49 Å and O at 0.78 Å beneath it as cut"}, "method": {"name": "r²SCAN on a slab, with HSE06 for the band edges that are marked so", "program": "dft", "known_error": "In our tests on ten faces, ionisation energies were on average 0.4 eV off in HSE06 and 0.8 in r²SCAN, and up to 1.1 and 1.7 too low (MgO), and seven faces' affinities 0.3 and 0.4 eV off on average, and up to 0.9 and 1.2; the surface energy is untested."}, "notes": ["The cut parts groups that share a corner in the crystal, and leaves the bridging O on only one of them. Such a face may bond again in a way that wasn't found, and lie much lower.", "The band edges are the crystal's own, and leave out the face's states in the gap.", "The cut isn't flat, but goes round some atoms.", "The cut breaks 11.4 Cs–O (3.14 to 3.72 Å), 3.4 Cd–O (2.21 to 2.46 Å), 2.3 Li–O (1.91 to 1.95 Å) and 1.1 P–O (1.62 Å) bonds per nm², for the two new faces together.", "The slab is bare and stoichiometric. A learned potential (PET-OMat) chose its cut and starting positions, from which r²SCAN relaxed it, with its middle held. A reconstruction may have been missed.", "The remaining notes are on the crystal's structure and ground state.", "The gap in r²SCAN is typically 20 to 30% too narrow, by our tests."], "caution": "Some of these results are doubtful; see the notes after them.", "values": {"surface_energy_J_per_m2": 0.66, "ionisation_energy_eV": 6.92, "electron_affinity_eV": 2.44, "ionisation_energy_hse06_eV": 7.73, "electron_affinity_hse06_eV": 2.11, "gap_at_face_eV": 2.77, "filled_surface_states_above_valence_top_eV": 1.33, "empty_surface_states_below_conduction_bottom_eV": 0.38, "tensile_surface_stress_averaged_over_directions_N_per_m": -0.3, "outer_atoms_move_out_from_slab_middle_A": {"O": 0.05}}, "structure": {"cell": {"a": 12.69, "b": 5.341, "c": 10.612}, "sites": [["Cs", "2a", 0, 0.0204, 0], ["Cs", "2b", 0.5, 0.4758, 0.2561], ["Li", "4c", 0.25, 0.479, 0.0134], ["Cd", "4c", 0.249, 0.0845, 0.7238], ["P", "4c", 0.1178, 0.4683, 0.2558], ["P", "4c", 0.3817, 0.0122, 0.498], ["O", "2a", 0, 0.4534, 0.8007], ["O", "2b", 0.5, 0.0637, 0.0414], ["O", "4c", 0.1202, 0.1848, 0.2571], ["O", "4c", 0.1379, 0.4106, 0.6278], ["O", "4c", 0.1894, 0.4064, 0.8527], ["O", "4c", 0.3123, 0.1735, 0.0694], ["O", "4c", 0.3594, 0.2746, 0.5469], ["O", "4c", 0.379, 0.0144, 0.8558]], "relaxed_in": "r²SCAN", "starting_structure": "a calculated one from the Materials Cloud three-dimensional crystals database, as copied in the data set Massive Atomic Diversity", "slab": {"atoms": 240, "thickness_A": 20.4, "surface_cell": {"a": 10.61, "b": 16.59, "gamma": 90.0}}}, "ground_state": {"method": "r²SCAN", "program": "dft", "energy_above_hull_meV_per_atom": 0, "magnetic_order": "none"}, "notes_on_the_results": {"notes": ["The face's states suggest that broken P–O bonds are left dangling, and a face that rebonds can have a far lower energy and other band edges.", "Another cut of this face gives 0.66 J/m²."]}, "run_times": {"this_property": ["The learned potential PET-OMat, first guess at the structure, which DFT may not use (48 atoms): 17 s on 4 vCPUs (AMD EPYC).", "The learned potential PET-OMat, screening and relaxations of candidate slabs, 8 runs: from 11 s (at most 128 atoms) to 24 min (at most 200 atoms, 9 faces) on 16 vCPUs, summing to 63 min.", "r²SCAN relaxation in a fixed cell, 8 runs (cell with vacuum): from 95 s (144 atoms, 2 k-points, 10 steps) to 7.9 min (240 atoms, 4 k-points, 10 steps) on 16 vCPUs, summing to 27 min.", "r²SCAN single point, 26 runs: from 20 s (48 atoms, 24 k-points) to 16 min (240 atoms, 22 k-points, cell with vacuum) on 16 vCPUs, summing to 75 min.", "r²SCAN single point, 3 runs (48 atoms, 20 k-points): 37 to 67 s each on 4 vCPUs, summing to 2.4 min.", "r²SCAN single point with band energies, 4 runs (240 atoms, 4 k-points, bands at 12 k-points, cell with vacuum): 5.7 to 8.1 min each on 16 vCPUs (AMD EPYC), summing to 28 min.", "r²SCAN single point with band energies, 2 runs (48 atoms, bands at 1 k-point): 23 s (8 k-points) and 31 s (12 k-points) on 4 vCPUs (AMD EPYC).", "HSE06 single point with band energies (48 atoms, 8 k-points, bands at 1 k-point): 31 s on 32 vCPUs (AMD EPYC).", "HSE06 single point, 4 runs (144 atoms, 2 k-points, cell with vacuum): 2.9 to 5.2 min each on 16 vCPUs, summing to 17 min.", "Together these used 57 vCPU-hours.", "These runs were for 9 cuts of its faces together."]}}